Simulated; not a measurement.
{"material": "Pt₃Sn(111) on HfO₂(101) (tetragonal zirconia structure)", "family": "metal films on oxides and halides", "design": {"metal": "Pt3Sn(111)", "substrate": "t-HfO2(101)"}, "interface": "Pt₃Sn(111) on HfO₂(101) (tetragonal zirconia structure)", "metal_structure": "L1₂", "model": "A clean film on a clean face, at 0 K. It is strained to a common cell with at least six of its atoms to a layer, and never to a smaller one or a multiple of that, even where the two lattices match, so it usually meets the face at many different sites. The work of adhesion is the work to part them, or twice the metal's surface energy if that is less. The contact angle follows from it by the Young–Dupré equation.", "method": "r²SCAN+rVV10 with PAW at 450 eV, in the DFT code. The learned potential PET-MAD searched for the face's reconstruction and the film's placing, and DFT relaxed the lowest that it found, with the ceramic's lower half held and the film's outer layers rigid. There is no dipole correction. Each material's crystal and surface energy, and an insulator's band edges, were calculated once beforehand, and aren't among this design's timed runs.", "check_against_measurements": {"summary": "The work of adhesion was compared with published wetting, mostly read at second hand (Harding 1970, Ogino 1973, Li 1992, Gladkikh 2015, and others). Nearly all is of liquid drops, whose works were divided by 0.78, the median ratio of the liquids' measured tensions to the calculated surface energies. On 46 pairs, changes were 0.73 J/m² off, against 0.84 for predicting none, but changes of substrate alone were no better than predicting none, and Fe, Co and Ni on silica came out about 1 J/m² too low. So the least change is supported only for a change of metal. A single contact angle, fitted to all pairs, does better, at 0.60. Pairs that reacted in the laboratory were left out, though some are allowed here, such as Ti on MgO. The angle was not scored, and the height and the barrier are unchecked. Three pairs that were found later, on Y₂O₃ and BaTiO₃, were missed by 0.4 to 0.6 J/m², and leave those figures nearly as they are. Only 16 of the listed crystals were compared, so the rest are unchecked, as are films of Sb, Bi and compounds.", "properties": {"work of adhesion": {"bar": "missed, with an error in a change of 0.73 J/m² where at most 0.45 was allowed, and 73% of signs right where 80% were needed", "least_change_taken_as_resolved": "0.8 J/m²"}}, "failed": {"a work of adhesion's change between two substrates": "an error in a change of 0.68 J/m², against a bar of 0.45 and 0.60 for predicting no change"}}, "warnings": ["To fit the cell, the film is strained by over 7% in one direction, far more than a thick film would hold. The work to part is that strained film's, while the metal's surface energy, which sets the contact angle and caps the work of adhesion, is the unstrained one.", "The film is perfectly ordered, and none of its elements is let gather at a face. Its contact angle is only formal."], "work_of_adhesion_J_per_m2": 0.93, "work_to_part_J_per_m2": 0.93, "work_to_part_before_sides_relax_J_per_m2": 1.55, "work_to_part_by_PET_MAD_J_per_m2": 0.43, "given_back_as_sides_relax_J_per_m2": {"film": 0.25, "ceramic": 0.36}, "contact_angle_degrees": 117, "metal_surface_energy_J_per_m2": 1.71, "ceramic_surface_energy_mean_of_both_faces_J_per_m2": 1.57, "first_layer_above_highest_ceramic_atom_angstrom": 2.16, "first_layer_to_nearest_ceramic_atom": {"Pt–O": {"least_angstrom": 2.08, "mean_angstrom": 2.88, "film_atoms": 15, "film_atoms_near_the_least": 5, "near_means_within_angstrom": 0.35}, "Pt–Hf": {"least_angstrom": 2.78, "mean_angstrom": 3.41, "film_atoms": 15, "film_atoms_near_the_least": 4, "near_means_within_angstrom": 0.35}, "Sn–O": {"least_angstrom": 2.1, "mean_angstrom": 2.64, "film_atoms": 5, "film_atoms_near_the_least": 3, "near_means_within_angstrom": 0.35}, "Sn–Hf": {"least_angstrom": 3.44, "mean_angstrom": 3.53, "film_atoms": 5, "film_atoms_near_the_least": 5, "near_means_within_angstrom": 0.35}}, "in_the_top_angstrom_of_a_cell_of_the_bare_face": "2 O and 2 Hf", "area_angstrom2": 134.6, "film_principal_strains": [0.0507, -0.08], "angle_as_laid_between_film_shortest_in_plane_bond_and_face_shortest_repeat_degrees": 12.4, "k_mesh": [3, 2, 1], "electron_barrier_with_HSE06_edges_eV": 2.84, "ceramic_HSE06_gap_on_its_mesh_eV": 6.36, "barrier_range_over_the_middle_atoms_eV": 1.13, "barrier_definition": "The bulk's HSE06 conduction edge, lined up on the electrostatic potential at the slab's middle atoms, less the slab's r²SCAN+rVV10 Fermi level. The range is the span of those atoms' line-ups. That span is between single sites of a thin, relaxed slab, and isn't the mean's error. In 173 test designs the innermost atoms alone moved the mean by at most about 0.25 eV.", "bulk_HSE06_and_r2SCAN_edges_seconds_on_16_CPUs": 11, "crystals": ["Pt₃Sn is indexed in Pm-3m, with a = 4.010 Å, as DFT relaxed it. It started from the Crystallography Open Database's entry 1523555, which PET-MAD relaxed first."], "structure_relaxed_by_PET_MAD": {"cell_angstrom": [[-6.285, 7.137, 0.0], [-12.571, -7.137, 0.0], [0.0, 0.0, 28.121]], "elements": ["O", "O", "O", "O", "O", "O", "O", "O", "O", "O", "O", "O", "Hf", "Hf", "Hf", "Hf", "Hf", "Hf", "Hf", "Hf", "Hf", "Hf", "Hf", "Hf", "O", "O", "O", "O", "O", "O", "O", "O", "O", "O", "O", "O", "O", "O", "O", "O", "O", "O", "O", "O", "O", "O", "O", "O", "Hf", "Hf", "Hf", "Hf", "Hf", "Hf", "Hf", "Hf", "Hf", "Hf", "Hf", "Hf", "O", "O", "O", "O", "O", "O", "O", "O", "O", "O", "O", "O", "O", "O", "O", "O", "O", "O", "O", "O", "O", "O", "O", "O", "Hf", "Hf", "Hf", "Hf", "Hf", "Hf", "Hf", "Hf", "Hf", "Hf", "Hf", "Hf", "O", "O", "O", "O", "O", "O", "O", "O", "O", "O", "O", "O", "Pt", "Pt", "Pt", "Pt", "Pt", "Pt", "Pt", "Pt", "Pt", "Pt", "Pt", "Pt", "Pt", "Pt", "Pt", "Sn", "Sn", "Sn", "Sn", "Sn", "Pt", "Pt", "Pt", "Pt", "Pt", "Pt", "Pt", "Pt", "Pt", "Pt", "Pt", "Pt", "Pt", "Pt", "Pt", "Sn", "Sn", "Sn", "Sn", "Sn", "Pt", "Pt", "Pt", "Pt", "Pt", "Pt", "Pt", "Pt", "Pt", "Pt", "Pt", "Pt", "Pt", "Pt", "Pt", "Sn", "Sn", "Sn", "Sn", "Sn", "Pt", "Pt", "Pt", "Pt", "Pt", "Pt", "Pt", "Pt", "Pt", "Pt", "Pt", "Pt", "Pt", "Pt", "Pt", "Sn", "Sn", "Sn", "Sn", "Sn"], "positions_angstrom": [[-7.322, -1.971, 5.5], [-13.607, -1.971, 5.5], [-13.607, -5.54, 5.5], [-7.322, 1.598, 5.5], [-13.607, 1.598, 5.5], [-7.322, 5.166, 5.5], [-10.786, -3.613, 5.749], [-4.501, 3.524, 5.749], [-4.501, -0.045, 5.749], [-10.786, -0.045, 5.749], [-17.072, -0.045, 5.749], [-10.786, 3.524, 5.749], [-8.534, -3.506, 6.448], [-14.819, -3.506, 6.448], [-2.248, 0.063, 6.448], [-8.534, 0.063, 6.448], [-14.819, 0.063, 6.448], [-8.534, 3.631, 6.448], [-11.754, -1.849, 6.359], [-5.469, 5.288, 6.359], [-5.469, 1.719, 6.359], [-11.754, 1.719, 6.359], [-11.754, -5.418, 6.359], [-5.469, -1.849, 6.359], [-9.366, -1.778, 7.045], [-15.652, -1.778, 7.045], [-3.081, 1.79, 7.045], [-9.366, 1.79, 7.045], [-15.652, 1.79, 7.045], [-9.366, 5.359, 7.045], [-6.664, -3.693, 7.266], [-12.95, -3.693, 7.266], [-0.379, -0.125, 7.266], [-6.664, -0.125, 7.266], [-12.95, -0.125, 7.266], [-6.664, 3.444, 7.266], [-11.522, -1.901, 8.417], [-5.237, 5.236, 8.417], [-5.237, 1.667, 8.417], [-11.522, 1.667, 8.417], [-11.522, -5.47, 8.417], [-5.237, -1.901, 8.417], [-8.788, -3.569, 8.719], [-15.073, -3.569, 8.719], [-2.503, 0.0, 8.719], [-8.788, 0.0, 8.719], [-15.073, -0.0, 8.719], [-8.788, 3.569, 8.719], [-6.492, -3.569, 9.303], [-12.778, -3.569, 9.303], [-0.207, 0.0, 9.303], [-6.492, 0.0, 9.303], [-12.778, -0.0, 9.303], [-6.492, 3.569, 9.303], [-9.635, -1.784, 9.303], [-15.92, -1.784, 9.303], [-3.35, 1.784, 9.303], [-9.635, 1.784, 9.303], [-9.635, -5.353, 9.303], [-3.35, -1.784, 9.303], [-7.353, -1.805, 9.962], [-13.596, -1.81, 10.025], [-13.644, -5.351, 9.746], [-7.374, 1.779, 9.742], [-13.634, 1.766, 9.915], [-7.319, 5.351, 10.025], [-10.958, -3.687, 10.243], [-4.617, 3.456, 10.19], [-4.667, -0.088, 10.221], [-10.882, -0.029, 10.178], [-17.188, -0.143, 10.202], [-10.896, 3.464, 10.217], [-9.505, -1.863, 11.339], [-15.738, -1.917, 11.445], [-3.1, 1.569, 11.371], [-9.384, 1.755, 11.476], [-15.748, 1.68, 11.348], [-9.489, 5.334, 11.346], [-6.757, -3.599, 11.623], [-13.131, -3.706, 11.885], [-0.488, 0.12, 11.706], [-6.926, 0.029, 11.667], [-13.001, 0.02, 11.671], [-6.816, 3.473, 11.681], [-10.801, -3.592, 12.262], [-4.616, 3.545, 12.2], [-4.428, -0.033, 12.247], [-10.725, 0.002, 12.206], [-16.987, -0.088, 12.21], [-10.726, 3.589, 12.252], [-7.633, -1.821, 12.172], [-13.814, -1.745, 12.315], [-14.019, -5.41, 12.585], [-7.591, 1.734, 12.55], [-13.891, 1.789, 12.263], [-7.59, 5.379, 12.171], [-11.656, -1.793, 12.725], [-5.45, 5.34, 12.747], [-5.377, 1.706, 12.802], [-11.586, 1.8, 12.845], [-11.402, -5.454, 13.05], [-5.401, -1.787, 12.776], [-8.887, -3.655, 13.07], [-15.504, -3.941, 13.288], [-2.585, -0.15, 13.263], [-8.964, -0.225, 13.246], [-15.071, -0.059, 13.107], [-8.825, 3.794, 13.22], [-10.976, 4.698, 15.727], [-12.134, 10.762, 15.751], [-19.81, 1.938, 15.603], [-14.893, 0.386, 15.194], [-15.968, 6.581, 15.278], [-12.738, 2.389, 14.92], [-13.847, 8.64, 15.409], [-8.816, 6.728, 15.464], [-22.634, 5.469, 15.821], [-17.454, 4.096, 15.608], [-16.484, 9.209, 15.762], [-11.235, 7.954, 15.69], [-6.19, 6.47, 15.642], [-20.042, 4.868, 15.284], [-14.818, 4.137, 15.002], [-13.158, 6.072, 15.527], [-8.41, 4.093, 15.314], [-9.593, 10.052, 15.34], [-17.234, 1.52, 15.263], [-18.518, 6.994, 15.66], [-12.908, 7.174, 18.021], [-7.837, 5.682, 17.903], [-21.606, 4.136, 18.009], [-16.539, 3.047, 18.094], [-11.862, 1.437, 17.992], [-14.719, 5.088, 17.581], [-9.771, 3.639, 18.018], [-10.991, 9.366, 18.022], [-18.445, 0.855, 17.965], [-19.847, 6.308, 18.014], [-12.326, 4.238, 18.075], [-13.548, 10.004, 18.022], [-8.506, 8.446, 18.012], [-15.814, 0.438, 17.767], [-17.198, 5.93, 17.832], [-15.431, 7.966, 17.878], [-10.37, 6.446, 17.822], [-5.258, 5.147, 18.003], [-19.08, 3.626, 17.751], [-14.137, 2.418, 17.106], [-13.775, 3.762, 20.306], [-15.032, 9.472, 20.306], [-10.004, 8.044, 20.306], [-17.546, -0.52, 20.306], [-18.804, 5.19, 20.306], [-11.89, 5.903, 20.306], [-6.861, 4.476, 20.306], [-20.689, 3.048, 20.306], [-15.661, 1.621, 20.306], [-16.918, 7.331, 20.306], [-14.404, 6.617, 20.306], [-9.376, 5.19, 20.306], [-10.633, 10.899, 20.306], [-18.175, 2.335, 20.306], [-13.147, 0.907, 20.306], [-11.261, 3.048, 20.306], [-12.518, 8.758, 20.306], [-7.49, 7.331, 20.306], [-21.318, 5.903, 20.306], [-16.289, 4.476, 20.306], [-10.842, 4.714, 22.62], [-12.099, 10.423, 22.62], [-19.642, 1.859, 22.62], [-14.613, 0.431, 22.62], [-15.87, 6.141, 22.62], [-12.728, 2.572, 22.621], [-13.985, 8.282, 22.621], [-8.956, 6.855, 22.621], [-22.784, 5.427, 22.621], [-17.756, 4.0, 22.621], [-16.499, 8.996, 22.621], [-11.471, 7.568, 22.621], [-6.442, 6.141, 22.621], [-20.27, 4.714, 22.621], [-15.242, 3.286, 22.621], [-13.356, 5.427, 22.621], [-8.328, 4.0, 22.621], [-9.585, 9.71, 22.621], [-17.127, 1.145, 22.621], [-18.384, 6.855, 22.621]]}, "structure_relaxed_by_DFT": {"cell_angstrom": [[-6.285, 7.137, 0.0], [-12.571, -7.137, 0.0], [0.0, 0.0, 28.121]], "elements": ["O", "O", "O", "O", "O", "O", "O", "O", "O", "O", "O", "O", "Hf", "Hf", "Hf", "Hf", "Hf", "Hf", "Hf", "Hf", "Hf", "Hf", "Hf", "Hf", "O", "O", "O", "O", "O", "O", "O", "O", "O", "O", "O", "O", "O", "O", "O", "O", "O", "O", "O", "O", "O", "O", "O", "O", "Hf", "Hf", "Hf", "Hf", "Hf", "Hf", "Hf", "Hf", "Hf", "Hf", "Hf", "Hf", "O", "O", "O", "O", "O", "O", "O", "O", "O", "O", "O", "O", "O", "O", "O", "O", "O", "O", "O", "O", "O", "O", "O", "O", "Hf", "Hf", "Hf", "Hf", "Hf", "Hf", "Hf", "Hf", "Hf", "Hf", "Hf", "Hf", "O", "O", "O", "O", "O", "O", "O", "O", "O", "O", "O", "O", "Pt", "Pt", "Pt", "Pt", "Pt", "Pt", "Pt", "Pt", "Pt", "Pt", "Pt", "Pt", "Pt", "Pt", "Pt", "Sn", "Sn", "Sn", "Sn", "Sn", "Pt", "Pt", "Pt", "Pt", "Pt", "Pt", "Pt", "Pt", "Pt", "Pt", "Pt", "Pt", "Pt", "Pt", "Pt", "Sn", "Sn", "Sn", "Sn", "Sn", "Pt", "Pt", "Pt", "Pt", "Pt", "Pt", "Pt", "Pt", "Pt", "Pt", "Pt", "Pt", "Pt", "Pt", "Pt", "Sn", "Sn", "Sn", "Sn", "Sn", "Pt", "Pt", "Pt", "Pt", "Pt", "Pt", "Pt", "Pt", "Pt", "Pt", "Pt", "Pt", "Pt", "Pt", "Pt", "Sn", "Sn", "Sn", "Sn", "Sn"], "positions_angstrom": [[-7.322, -1.971, 5.5], [-13.607, -1.971, 5.5], [-13.607, -5.54, 5.5], [-7.322, 1.598, 5.5], [-13.607, 1.598, 5.5], [-7.322, 5.166, 5.5], [-10.786, -3.613, 5.749], [-4.501, 3.524, 5.749], [-4.501, -0.045, 5.749], [-10.786, -0.045, 5.749], [-17.072, -0.045, 5.749], [-10.786, 3.524, 5.749], [-8.534, -3.506, 6.448], [-14.819, -3.506, 6.448], [-2.248, 0.063, 6.448], [-8.534, 0.063, 6.448], [-14.819, 0.063, 6.448], [-8.534, 3.631, 6.448], [-11.754, -1.849, 6.359], [-5.469, 5.288, 6.359], [-5.469, 1.719, 6.359], [-11.754, 1.719, 6.359], [-11.754, -5.418, 6.359], [-5.469, -1.849, 6.359], [-9.366, -1.778, 7.045], [-15.652, -1.778, 7.045], [-3.081, 1.79, 7.045], [-9.366, 1.79, 7.045], [-15.652, 1.79, 7.045], [-9.366, 5.359, 7.045], [-6.664, -3.693, 7.266], [-12.95, -3.693, 7.266], [-0.379, -0.125, 7.266], [-6.664, -0.125, 7.266], [-12.95, -0.125, 7.266], [-6.664, 3.444, 7.266], [-11.522, -1.901, 8.417], [-5.237, 5.236, 8.417], [-5.237, 1.667, 8.417], [-11.522, 1.667, 8.417], [-11.522, -5.47, 8.417], [-5.237, -1.901, 8.417], [-8.788, -3.569, 8.719], [-15.073, -3.569, 8.719], [-2.503, 0.0, 8.719], [-8.788, 0.0, 8.719], [-15.073, 0.0, 8.719], [-8.788, 3.569, 8.719], [-6.492, -3.569, 9.303], [-12.778, -3.569, 9.303], [-0.207, 0.0, 9.303], [-6.492, 0.0, 9.303], [-12.778, 0.0, 9.303], [-6.492, 3.569, 9.303], [-9.635, -1.784, 9.303], [-15.92, -1.784, 9.303], [-3.35, 1.784, 9.303], [-9.635, 1.784, 9.303], [-9.635, -5.353, 9.303], [-3.35, -1.784, 9.303], [-7.362, -1.809, 9.924], [-13.613, -1.798, 9.979], [-13.652, -5.349, 9.687], [-7.378, 1.786, 9.721], [-13.649, 1.764, 9.855], [-7.329, 5.344, 9.987], [-10.962, -3.694, 10.228], [-4.615, 3.448, 10.187], [-4.673, -0.101, 10.204], [-10.878, -0.028, 10.166], [-17.168, -0.12, 10.181], [-10.888, 3.477, 10.203], [-9.505, -1.894, 11.31], [-15.736, -1.927, 11.438], [-3.048, 1.484, 11.334], [-9.377, 1.741, 11.46], [-15.743, 1.733, 11.354], [-9.478, 5.348, 11.332], [-6.783, -3.608, 11.588], [-13.142, -3.703, 11.835], [-0.499, 0.119, 11.626], [-6.978, 0.017, 11.611], [-13.002, 0.046, 11.664], [-6.821, 3.486, 11.664], [-10.811, -3.608, 12.253], [-4.63, 3.566, 12.19], [-4.373, -0.027, 12.224], [-10.728, 0.017, 12.185], [-16.978, -0.079, 12.181], [-10.71, 3.607, 12.226], [-7.654, -1.826, 12.134], [-13.803, -1.733, 12.33], [-13.965, -5.405, 12.584], [-7.57, 1.728, 12.525], [-13.898, 1.801, 12.305], [-7.581, 5.392, 12.145], [-11.657, -1.786, 12.653], [-5.456, 5.368, 12.696], [-5.387, 1.689, 12.695], [-11.567, 1.825, 12.815], [-11.459, -5.475, 13.004], [-5.392, -1.779, 12.731], [-8.895, -3.605, 13.081], [-15.532, -4.03, 13.225], [-2.534, -0.174, 13.255], [-8.994, -0.313, 13.222], [-15.08, -0.042, 13.06], [-8.829, 3.808, 13.191], [-11.016, 4.582, 15.594], [-12.134, 10.758, 15.631], [-19.794, 1.958, 15.531], [-14.83, 0.417, 15.167], [-15.967, 6.447, 15.268], [-12.709, 2.394, 14.876], [-13.811, 8.614, 15.296], [-8.812, 6.724, 15.428], [-22.633, 5.494, 15.779], [-17.547, 4.03, 15.525], [-16.444, 9.083, 15.724], [-11.213, 7.97, 15.659], [-6.203, 6.429, 15.643], [-20.067, 4.869, 15.136], [-14.878, 4.002, 15.086], [-13.15, 6.04, 15.451], [-8.424, 4.056, 15.296], [-9.58, 10.062, 15.294], [-17.223, 1.444, 15.312], [-18.499, 6.968, 15.606], [-12.859, 7.232, 17.959], [-7.822, 5.656, 17.82], [-21.572, 4.106, 17.903], [-16.498, 3.094, 18.005], [-11.81, 1.439, 17.948], [-14.721, 5.158, 17.532], [-9.789, 3.638, 17.942], [-11.016, 9.413, 17.956], [-18.511, 0.902, 17.926], [-19.899, 6.352, 17.965], [-12.344, 4.238, 17.997], [-13.576, 10.007, 17.915], [-8.582, 8.372, 17.879], [-15.9, 0.444, 17.705], [-17.265, 5.86, 17.792], [-15.423, 7.892, 17.877], [-10.388, 6.36, 17.742], [-5.249, 5.118, 17.967], [-19.068, 3.622, 17.759], [-14.106, 2.359, 17.11], [-13.772, 3.791, 20.238], [-15.029, 9.501, 20.238], [-10.001, 8.074, 20.238], [-17.543, -0.491, 20.238], [-18.8, 5.219, 20.238], [-11.886, 5.932, 20.238], [-6.858, 4.505, 20.238], [-20.686, 3.078, 20.238], [-15.658, 1.65, 20.238], [-16.915, 7.36, 20.238], [-14.401, 6.646, 20.238], [-9.372, 5.219, 20.238], [-10.63, 10.929, 20.238], [-18.172, 2.364, 20.238], [-13.144, 0.936, 20.238], [-11.258, 3.078, 20.238], [-12.515, 8.788, 20.238], [-7.487, 7.36, 20.238], [-21.314, 5.933, 20.238], [-16.286, 4.505, 20.238], [-10.839, 4.743, 22.553], [-12.096, 10.453, 22.553], [-19.638, 1.888, 22.553], [-14.61, 0.461, 22.553], [-15.867, 6.17, 22.553], [-12.724, 2.602, 22.553], [-13.982, 8.312, 22.553], [-8.953, 6.884, 22.553], [-22.781, 5.457, 22.553], [-17.753, 4.029, 22.553], [-16.496, 9.025, 22.553], [-11.468, 7.598, 22.553], [-6.439, 6.17, 22.553], [-20.267, 4.743, 22.553], [-15.239, 3.316, 22.553], [-13.353, 5.457, 22.553], [-8.325, 4.029, 22.553], [-9.582, 9.739, 22.553], [-17.124, 1.174, 22.553], [-18.381, 6.884, 22.553]]}, "run_times": ["search of a film's placings with PET-MAD (188 atoms): 359 s on 16 vCPUs (AMD EPYC).", "r²SCAN+rVV10 relaxation of a slab, 5 runs (80 to 188 atoms): 103 to 1,233 s each on 16 vCPUs (AMD EPYC).", "r²SCAN+rVV10 levels of a slab (188 atoms): 527 s on 16 vCPUs (Intel Xeon)."]}